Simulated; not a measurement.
{"material": "K(110) on GaN(11−20) (wurtzite structure)", "family": "metal films on covalent crystals", "design": {"metal": "K(110)", "substrate": "GaN(11-20)"}, "interface": "K(110) on GaN(11−20) (wurtzite structure)", "metal_structure": "bcc", "model": "A clean film on a clean face, at 0 K. It is strained to a common cell with at least six of its atoms to a layer, and never to a smaller one or a multiple of that, even where the two lattices match, so it usually meets the face at many different sites. The work of adhesion is the work to part them, or twice the metal's surface energy if that is less. The contact angle follows from it by the Young–Dupré equation.", "method": "r²SCAN+rVV10 with PAW at 450 eV, in the DFT code. The learned potential PET-MAD searched for the face's reconstruction and the film's placing, and DFT relaxed the lowest that it found, with the ceramic's lower half held and the film's outer layers rigid. There is no dipole correction. Each material's crystal and surface energy, and an insulator's band edges, were calculated once beforehand, and aren't among this design's timed runs.", "check_against_measurements": {"summary": "This method failed its check. The work of adhesion was compared with published wetting, mostly read at second hand. Nearly all is of liquid drops, whose works were divided by 0.78, the median ratio of the liquids' measured tensions to the calculated surface energies. On 27 pairs, changes were 0.65 J/m² off, where 0.45 was allowed and predicting none gives 0.61, and the values were 0.7 J/m² too high on average, perhaps because the measured faces were oxidised. Changes of metal on one crystal were 0.44 off, against 0.70, and changes of crystal 0.92, against 0.36. The angle was not scored, and the height and the barrier are unchecked. Only six of the listed crystals were compared, and no film of Sb, Bi or a compound.", "properties": {}}, "warnings": ["A barrier below about 1 eV may be no barrier at all, since r²SCAN's Fermi level stops near its own conduction edge, which lies up to 0.8 eV below HSE06's."], "caution": "Some of these results are doubtful; see the notes after them.", "work_of_adhesion_J_per_m2": 0.26, "work_to_part_J_per_m2": 0.73, "work_to_part_before_sides_relax_J_per_m2": 1.15, "work_to_part_by_PET_MAD_J_per_m2": 0.68, "given_back_as_sides_relax_J_per_m2": {"film": 0.08, "ceramic": 0.34}, "contact_angle_degrees": 0, "metal_surface_energy_J_per_m2": 0.13, "ceramic_surface_energy_mean_of_both_faces_J_per_m2": 2.18, "first_layer_above_highest_ceramic_atom_angstrom": 2.07, "first_layer_to_nearest_ceramic_atom": {"K–Ga": {"least_angstrom": 3.31, "mean_angstrom": 3.4, "film_atoms": 6, "film_atoms_near_the_least": 6, "near_means_within_angstrom": 0.35}, "K–N": {"least_angstrom": 2.66, "mean_angstrom": 2.69, "film_atoms": 6, "film_atoms_near_the_least": 6, "near_means_within_angstrom": 0.35}}, "in_the_top_angstrom_of_a_cell_of_the_bare_face": "2 N and 2 Ga", "area_angstrom2": 113.8, "film_principal_strains": [-0.0216, -0.0243], "angle_as_laid_between_film_shortest_in_plane_bond_and_face_shortest_repeat_degrees": 54.8, "k_mesh": [5, 1, 1], "electron_barrier_with_HSE06_edges_eV": 0.63, "ceramic_HSE06_gap_on_its_mesh_eV": 3.25, "barrier_range_over_the_middle_atoms_eV": 0.44, "barrier_definition": "The bulk's HSE06 conduction edge, lined up on the electrostatic potential at the slab's middle atoms, less the slab's r²SCAN+rVV10 Fermi level. The range is the span of those atoms' line-ups. That span is between single sites of a thin, relaxed slab, and isn't the mean's error. In 173 test designs the innermost atoms alone moved the mean by at most about 0.25 eV.", "bulk_HSE06_and_r2SCAN_edges_seconds_on_16_CPUs": 12, "structure_relaxed_by_PET_MAD": {"cell_angstrom": [[0.0, 5.173, 0.0], [-22.006, 0.0, 0.0], [0.0, 0.0, 32.797]], "elements": ["Ga", "Ga", "Ga", "Ga", "Ga", "Ga", "Ga", "Ga", "N", "N", "N", "N", "N", "N", "N", "N", "Ga", "Ga", "Ga", "Ga", "N", "N", "N", "N", "Ga", "Ga", "Ga", "Ga", "N", "N", "N", "N", "Ga", "Ga", "Ga", "Ga", "Ga", "Ga", "Ga", "Ga", "N", "N", "N", "N", "N", "N", "N", "N", "Ga", "Ga", "Ga", "Ga", "Ga", "Ga", "Ga", "Ga", "N", "N", "N", "N", "N", "N", "N", "N", "Ga", "Ga", "Ga", "Ga", "Ga", "Ga", "Ga", "Ga", "N", "N", "N", "N", "N", "N", "N", "N", "Ga", "Ga", "Ga", "Ga", "N", "N", "N", "N", "Ga", "Ga", "Ga", "Ga", "N", "N", "N", "N", "K", "K", "K", "K", "K", "K", "K", "K", "K", "K", "K", "K", "K", "K", "K", "K", "K", "K", "K", "K", "K", "K", "K", "K"], "positions_angstrom": [[-3.49, 5.05, 5.707], [-8.991, 5.05, 5.707], [-14.493, 5.05, 5.707], [-19.994, 5.05, 5.707], [-2.012, 2.463, 5.707], [-7.513, 2.463, 5.707], [-13.014, 2.463, 5.707], [-18.516, 2.463, 5.707], [-3.68, 3.239, 5.5], [-9.181, 3.239, 5.5], [-14.682, 3.239, 5.5], [-20.184, 3.239, 5.5], [-1.822, 0.653, 5.5], [-7.324, 0.653, 5.5], [-12.825, 0.653, 5.5], [-18.327, 0.653, 5.5], [-4.595, 2.587, 7.051], [-10.097, 2.587, 7.051], [-15.598, 2.587, 7.051], [-21.1, 2.587, 7.051], [-4.59, 0.642, 7.08], [-10.091, 0.642, 7.08], [-15.593, 0.642, 7.08], [-21.094, 0.642, 7.08], [-0.906, 0.001, 7.051], [-6.408, 0.001, 7.051], [-11.909, 0.001, 7.051], [-17.41, 0.001, 7.051], [-0.912, 3.228, 7.08], [-6.413, 3.228, 7.08], [-11.914, 3.228, 7.08], [-17.416, 3.228, 7.08], [-3.668, 5.164, 8.689], [-9.169, 5.164, 8.689], [-14.67, 5.164, 8.689], [-20.172, 5.164, 8.689], [-1.834, 2.578, 8.689], [-7.335, 2.578, 8.689], [-12.837, 2.578, 8.689], [-18.338, 2.578, 8.689], [-3.668, 3.215, 8.689], [-9.169, 3.215, 8.689], [-14.67, 3.215, 8.689], [-20.172, 3.215, 8.689], [-1.834, 0.629, 8.689], [-7.335, 0.629, 8.689], [-12.837, 0.629, 8.689], [-18.338, 0.629, 8.689], [-0.916, 5.15, 10.245], [-6.417, 5.148, 10.239], [-11.909, 5.156, 10.23], [-17.416, 5.17, 10.234], [-4.586, 2.561, 10.238], [-10.087, 2.564, 10.247], [-15.593, 2.584, 10.234], [-21.1, 2.569, 10.229], [-0.93, 3.197, 10.319], [-6.428, 3.195, 10.318], [-11.927, 3.207, 10.312], [-17.429, 3.222, 10.307], [-4.575, 0.609, 10.318], [-10.073, 0.612, 10.319], [-15.58, 0.636, 10.306], [-21.083, 0.62, 10.312], [-3.644, -0.044, 11.902], [-9.168, -0.043, 11.919], [-14.651, 0.014, 11.892], [-20.154, -0.018, 11.89], [-1.838, 2.542, 11.918], [-7.361, 2.544, 11.901], [-12.855, 2.57, 11.891], [-18.36, 2.6, 11.892], [-3.657, 3.186, 11.905], [-9.185, 3.183, 11.925], [-14.674, 3.243, 11.899], [-20.179, 3.214, 11.891], [-1.82, 0.596, 11.923], [-7.346, 0.601, 11.906], [-12.833, 0.63, 11.891], [-18.336, 0.656, 11.898], [-4.743, 2.398, 13.23], [-10.257, 2.409, 13.293], [-15.828, 2.501, 13.193], [-21.242, 2.4, 13.218], [-4.574, 0.578, 13.523], [-10.081, 0.574, 13.558], [-15.529, 0.7, 13.524], [-21.046, 0.584, 13.546], [-0.745, 4.989, 13.281], [-6.261, 4.984, 13.229], [-11.769, 4.987, 13.216], [-17.184, 5.084, 13.194], [-0.926, 3.158, 13.556], [-6.43, 3.164, 13.523], [-11.967, 3.172, 13.549], [-17.486, 3.284, 13.527], [-3.862, 4.822, 15.943], [-0.78, 7.379, 16.189], [-10.282, 4.786, 16.193], [-7.218, 7.404, 15.913], [-19.433, 4.564, 15.522], [-13.599, 7.128, 15.509], [-3.756, 7.208, 19.819], [-0.054, 4.626, 19.795], [-11.062, 7.216, 19.8], [-7.34, 4.626, 19.817], [-18.441, 7.153, 19.51], [-14.67, 4.552, 19.5], [-3.732, 4.532, 23.548], [-0.064, 7.119, 23.548], [-11.067, 4.532, 23.548], [-7.399, 7.119, 23.548], [-18.402, 4.532, 23.548], [-14.734, 7.119, 23.548], [-3.732, 7.119, 27.297], [-0.064, 4.532, 27.297], [-11.067, 7.119, 27.297], [-7.399, 4.532, 27.297], [-18.402, 7.119, 27.297], [-14.734, 4.532, 27.297]]}, "structure_relaxed_by_DFT": {"cell_angstrom": [[0.0, 5.173, 0.0], [-22.006, 0.0, 0.0], [0.0, 0.0, 32.797]], "elements": ["Ga", "Ga", "Ga", "Ga", "Ga", "Ga", "Ga", "Ga", "N", "N", "N", "N", "N", "N", "N", "N", "Ga", "Ga", "Ga", "Ga", "N", "N", "N", "N", "Ga", "Ga", "Ga", "Ga", "N", "N", "N", "N", "Ga", "Ga", "Ga", "Ga", "Ga", "Ga", "Ga", "Ga", "N", "N", "N", "N", "N", "N", "N", "N", "Ga", "Ga", "Ga", "Ga", "Ga", "Ga", "Ga", "Ga", "N", "N", "N", "N", "N", "N", "N", "N", "Ga", "Ga", "Ga", "Ga", "Ga", "Ga", "Ga", "Ga", "N", "N", "N", "N", "N", "N", "N", "N", "Ga", "Ga", "Ga", "Ga", "N", "N", "N", "N", "Ga", "Ga", "Ga", "Ga", "N", "N", "N", "N", "K", "K", "K", "K", "K", "K", "K", "K", "K", "K", "K", "K", "K", "K", "K", "K", "K", "K", "K", "K", "K", "K", "K", "K"], "positions_angstrom": [[-3.49, 5.05, 5.707], [-8.991, 5.05, 5.707], [-14.493, 5.05, 5.707], [-19.994, 5.05, 5.707], [-2.012, 2.463, 5.707], [-7.513, 2.463, 5.707], [-13.014, 2.463, 5.707], [-18.516, 2.463, 5.707], [-3.68, 3.239, 5.5], [-9.181, 3.239, 5.5], [-14.682, 3.239, 5.5], [-20.184, 3.239, 5.5], [-1.822, 0.653, 5.5], [-7.324, 0.653, 5.5], [-12.825, 0.653, 5.5], [-18.327, 0.653, 5.5], [-4.595, 2.587, 7.051], [-10.097, 2.587, 7.051], [-15.598, 2.587, 7.051], [-21.1, 2.587, 7.051], [-4.59, 0.642, 7.08], [-10.091, 0.642, 7.08], [-15.593, 0.642, 7.08], [-21.094, 0.642, 7.08], [-0.906, 0.001, 7.051], [-6.408, 0.001, 7.051], [-11.909, 0.001, 7.051], [-17.41, 0.001, 7.051], [-0.912, 3.228, 7.08], [-6.413, 3.228, 7.08], [-11.914, 3.228, 7.08], [-17.416, 3.228, 7.08], [-3.668, 5.164, 8.689], [-9.169, 5.164, 8.689], [-14.67, 5.164, 8.689], [-20.172, 5.164, 8.689], [-1.834, 2.578, 8.689], [-7.335, 2.578, 8.689], [-12.837, 2.578, 8.689], [-18.338, 2.578, 8.689], [-3.668, 3.215, 8.689], [-9.169, 3.215, 8.689], [-14.67, 3.215, 8.689], [-20.172, 3.215, 8.689], [-1.834, 0.629, 8.689], [-7.335, 0.629, 8.689], [-12.837, 0.629, 8.689], [-18.338, 0.629, 8.689], [-0.925, 5.16, 10.316], [-6.417, 5.157, 10.253], [-11.897, 5.156, 10.235], [-17.421, 5.161, 10.243], [-4.584, 2.571, 10.254], [-10.077, 2.574, 10.315], [-15.589, 2.575, 10.243], [-21.111, 2.57, 10.237], [-0.926, 3.209, 10.268], [-6.424, 3.207, 10.286], [-11.927, 3.209, 10.274], [-17.422, 3.214, 10.272], [-4.578, 0.62, 10.287], [-10.076, 0.623, 10.27], [-15.586, 0.627, 10.272], [-21.08, 0.623, 10.273], [-3.593, -0.002, 11.905], [-9.196, -0.026, 11.933], [-14.633, -0.004, 11.88], [-20.203, -0.018, 11.917], [-1.802, 2.56, 11.933], [-7.404, 2.583, 11.906], [-12.808, 2.567, 11.916], [-18.378, 2.583, 11.88], [-3.637, 3.223, 11.859], [-9.205, 3.204, 11.924], [-14.672, 3.226, 11.858], [-20.168, 3.216, 11.833], [-1.795, 0.617, 11.923], [-7.363, 0.636, 11.861], [-12.841, 0.629, 11.833], [-18.337, 0.64, 11.857], [-4.724, 2.462, 13.2], [-10.083, 2.547, 13.716], [-15.812, 2.488, 13.183], [-21.266, 2.391, 13.172], [-4.592, 0.641, 13.465], [-10.127, 0.629, 13.467], [-15.532, 0.682, 13.477], [-21.015, 0.604, 13.521], [-0.923, 5.14, 13.723], [-6.27, 5.047, 13.198], [-11.737, 4.974, 13.162], [-17.197, 5.074, 13.182], [-0.877, 3.214, 13.464], [-6.405, 3.227, 13.465], [-11.994, 3.19, 13.523], [-17.475, 3.268, 13.476], [-3.772, 5.015, 15.864], [-0.928, 7.633, 16.032], [-10.088, 5.033, 16.048], [-7.224, 7.59, 15.86], [-19.544, 4.597, 15.484], [-13.473, 7.172, 15.485], [-3.775, 7.287, 19.805], [-0.052, 4.736, 19.759], [-11.045, 7.318, 19.758], [-7.32, 4.696, 19.82], [-18.4, 7.237, 19.468], [-14.715, 4.649, 19.442], [-3.73, 4.589, 23.578], [-0.063, 7.175, 23.578], [-11.066, 4.589, 23.578], [-7.398, 7.175, 23.578], [-18.401, 4.589, 23.578], [-14.733, 7.175, 23.578], [-3.73, 7.175, 27.327], [-0.063, 4.589, 27.327], [-11.066, 7.175, 27.327], [-7.398, 4.589, 27.327], [-18.401, 7.175, 27.327], [-14.733, 4.589, 27.327]]}, "work_of_adhesion_is_capped": "The calculated work to part is larger than the metal's own work of cohesion, so the work of adhesion is the latter. The work to part is the interface's, and a margin of under about 0.1 J/m² doesn't settle which would break first.", "notes_on_the_results": {"warnings": ["The first layer's atoms have moved sideways against one another by 0.9 Å in rms, so that layer has turned or rearranged under the rest of the film, and the results are for that structure. In PET-MAD this placing takes 0.68 J/m² to part, against a median of 0.67 for all 16.", "The ceramic's top, from which the height is taken, is at its highest Ga, and 0.26 Å above the bare face's. Of the atoms in its outer 1 Å, 2 of 8 Ga have risen by 0.47 Å. The rest have kept their heights within 0.1 Å."]}, "run_times": ["search of a film's placings with PET-MAD (120 atoms): 65 s on 16 vCPUs (Intel Xeon).", "r²SCAN+rVV10 relaxation of a slab, 5 runs (24 to 120 atoms): 23 to 1,075 s each on 16 vCPUs (AMD EPYC, Intel Xeon).", "r²SCAN+rVV10 levels of a slab (120 atoms): 111 s on 16 vCPUs (Intel Xeon)."]}